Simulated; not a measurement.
{"series": "Ions by the loss of X from Si(OH)X, in the gas", "what_changes": "the ligand X", "about": "These values are gathered from the members' own records, and the series may have further members that aren't given here. A pair of members is compared in the methods that have both. The methods disagree on it if two put it in opposite orders, each by more than any stated margin, and it's otherwise too close to tell if one is within that margin. Signs are counted likewise. A percentage is null where the mean size is within the margin. Agreement between methods doesn't show that they're right.", "quantities": [{"quantity": "the threshold at 0 K of dissociative attachment, with the electron on what is lost, in eV", "methods_and_checks": ["A threshold is the least energy that an electron has to bring for the parts at rest, with no barrier or resonance calculated, and a negative one means that the step gives out energy. Single points in PySCF, in a triple-zeta basis with diffuse functions (quadruple zeta for CCSD(T)), on ωB97X-D3(BJ) structures, with a shared spin–orbit shift and, unless the value is vertical, zero-point energy. A member may never have been made. Each ion has the lowest form that any start reached. Other isomers weren't searched for, and may lie lower. Thresholds of attachment aren't checked against measurements."], "members": [{"member": "e⁻ + SiH(OH) → Si(OH) + H⁻ (X = H)", "ωB97M-V": 2.41, "PBE0-D3(BJ)": 2.39, "r²SCAN-D4": 2.33, "B2GP-PLYP-D3(BJ)": 2.54, "CCSD(T)": 2.43}, {"member": "e⁻ + SiMe(OH) → Si(OH) + CH3⁻ (X = Me)", "ωB97M-V": 3.18, "PBE0-D3(BJ)": 3.14, "r²SCAN-D4": 3.06, "B2GP-PLYP-D3(BJ)": 3.12, "CCSD(T)": 3.1}, {"member": "e⁻ + SiF(OH) → Si(OH) + F⁻ (X = F)", "ωB97M-V": 3.26, "PBE0-D3(BJ)": 3.09, "r²SCAN-D4": 3.14, "B2GP-PLYP-D3(BJ)": 3.12, "CCSD(T)": 3.19}, {"member": "e⁻ + SiCl(OH) → Si(OH) + Cl⁻ (X = Cl)", "ωB97M-V": 1.16, "PBE0-D3(BJ)": 1.07, "r²SCAN-D4": 1.05, "B2GP-PLYP-D3(BJ)": 1.07, "CCSD(T)": 1.08}, {"member": "e⁻ + Si(NMe2)(OH) → Si(OH) + NMe2⁻ (X = NMe2, dimethylamido)", "ωB97M-V": 3.58, "PBE0-D3(BJ)": 3.46, "r²SCAN-D4": 3.38, "B2GP-PLYP-D3(BJ)": 3.55, "CCSD(T)": 3.55}, {"member": "e⁻ + Si(OH)2 → Si(OH) + OH⁻ (X = OH, hydroxo)", "ωB97M-V": 3.71, "PBE0-D3(BJ)": 3.6, "r²SCAN-D4": 3.6, "B2GP-PLYP-D3(BJ)": 3.58, "CCSD(T)": 3.6}, {"member": "e⁻ + Si(OH)(OEt) → Si(OH) + OEt⁻ (X = OEt, ethoxo)", "ωB97M-V": 3.26, "PBE0-D3(BJ)": 3.08, "r²SCAN-D4": 3.04, "B2GP-PLYP-D3(BJ)": 3.19, "CCSD(T)": 3.2}, {"member": "e⁻ + Si(OH)(OtBu) → Si(OH) + OtBu⁻ (X = OtBu, tert-butoxo)", "ωB97M-V": 3.12, "PBE0-D3(BJ)": 2.97, "r²SCAN-D4": 2.91, "B2GP-PLYP-D3(BJ)": 3.06, "CCSD(T)": 3.04}], "agreement": {"margin": 0.05, "all methods": {"on_each_member's_sign": {"agree": 8, "disagree": 0}, "on_each_pair's_order": {"agree": 24, "disagree": 2, "too_close_to_tell": 2}}, "PBE0-D3(BJ) against ωB97M-V": {"on_each_member's_sign": {"agree": 8, "disagree": 0}, "on_each_pair's_order": {"agree": 25, "disagree": 1, "too_close_to_tell": 2}, "mean_difference": -0.11, "mean_absolute_difference_as_percent_of_the_mean_size": 3.7, "mean_absolute_difference_in_changes_between_members_as_percent_of_their_mean_size": 8.1}, "r²SCAN-D4 against ωB97M-V": {"on_each_member's_sign": {"agree": 8, "disagree": 0}, "on_each_pair's_order": {"agree": 26, "disagree": 0, "too_close_to_tell": 2}, "mean_difference": -0.146, "mean_absolute_difference_as_percent_of_the_mean_size": 4.9, "mean_absolute_difference_in_changes_between_members_as_percent_of_their_mean_size": 7.2}, "B2GP-PLYP-D3(BJ) against ωB97M-V": {"on_each_member's_sign": {"agree": 8, "disagree": 0}, "on_each_pair's_order": {"agree": 25, "disagree": 0, "too_close_to_tell": 3}, "mean_difference": -0.0562, "mean_absolute_difference_as_percent_of_the_mean_size": 3.0, "mean_absolute_difference_in_changes_between_members_as_percent_of_their_mean_size": 10.3}, "CCSD(T) against ωB97M-V": {"on_each_member's_sign": {"agree": 8, "disagree": 0}, "on_each_pair's_order": {"agree": 26, "disagree": 0, "too_close_to_tell": 2}, "mean_difference": -0.0612, "mean_absolute_difference_as_percent_of_the_mean_size": 2.2, "mean_absolute_difference_in_changes_between_members_as_percent_of_their_mean_size": 5.1}}}, {"quantity": "the threshold at 0 K of dissociative ionisation, in eV", "methods_and_checks": ["A threshold is the least energy that an electron has to bring for the parts at rest, with no barrier or resonance calculated, and a negative one means that the step gives out energy. Single points in PySCF, in a triple-zeta basis with diffuse functions (quadruple zeta for CCSD(T)), on ωB97X-D3(BJ) structures, with a shared spin–orbit shift and, unless the value is vertical, zero-point energy. A member may never have been made. Each ion has the lowest form that any start reached. Other isomers weren't searched for, and may lie lower. The check that follows covers only the members that are marked as within it. On 16 measured thresholds of dissociative ionisation (of halomethanes, three hydrides and three carbonyls), ωB97M-V is off by a mean of 0.25 eV (2.1%), which passes the limit of 3% that was set beforehand, as do its trends."], "members": [{"member": "e⁻ + SiH(OH) → Si(OH)⁺ + H + 2 e⁻ (X = H)", "ωB97M-V": 9.6, "PBE0-D3(BJ)": 9.75, "r²SCAN-D4": 9.82, "B2GP-PLYP-D3(BJ)": 9.63, "CCSD(T)": 9.78}, {"member": "e⁻ + SiMe(OH) → Si(OH)⁺ + CH3 + 2 e⁻ (X = Me)", "ωB97M-V": 9.65, "PBE0-D3(BJ)": 9.84, "r²SCAN-D4": 9.74, "B2GP-PLYP-D3(BJ)": 9.66, "CCSD(T)": 9.78}, {"member": "e⁻ + SiF(OH) → Si(OH)⁺ + F + 2 e⁻ (X = F)", "ωB97M-V": 13.02, "PBE0-D3(BJ)": 13.09, "r²SCAN-D4": 13.23, "B2GP-PLYP-D3(BJ)": 13.06, "CCSD(T)": 13.16}, {"member": "e⁻ + SiCl(OH) → Si(OH)⁺ + Cl + 2 e⁻ (X = Cl)", "ωB97M-V": 11.16, "PBE0-D3(BJ)": 11.36, "r²SCAN-D4": 11.43, "B2GP-PLYP-D3(BJ)": 11.16, "CCSD(T)": 11.23}, {"member": "e⁻ + Si(NMe2)(OH) → Si(OH)⁺ + NMe2 + 2 e⁻ (X = NMe2, dimethylamido)", "ωB97M-V": 10.47, "PBE0-D3(BJ)": 10.63, "r²SCAN-D4": 10.59, "B2GP-PLYP-D3(BJ)": 10.6, "CCSD(T)": 10.69}, {"member": "e⁻ + Si(OH)2 → Si(OH)⁺ + OH + 2 e⁻ (X = OH, hydroxo)", "ωB97M-V": 11.84, "PBE0-D3(BJ)": 11.95, "r²SCAN-D4": 12.02, "B2GP-PLYP-D3(BJ)": 11.9, "CCSD(T)": 12.0}, {"member": "e⁻ + Si(OH)(OEt) → Si(OH)⁺ + OEt + 2 e⁻ (X = OEt, ethoxo)", "note": "OEt keeps 1 imaginary mode, of up to 64i cm⁻¹, which pushing the atoms that way didn't remove.", "ωB97M-V": 11.23, "PBE0-D3(BJ)": 11.31, "r²SCAN-D4": 11.35, "B2GP-PLYP-D3(BJ)": 11.39, "CCSD(T)": 11.49}, {"member": "e⁻ + Si(OH)(OtBu) → Si(OH)⁺ + OtBu + 2 e⁻ (X = OtBu, tert-butoxo)", "ωB97M-V": 11.32, "PBE0-D3(BJ)": 11.41, "r²SCAN-D4": 11.43, "B2GP-PLYP-D3(BJ)": 11.48, "CCSD(T)": 11.56}], "agreement": {"margin": 0.05, "all methods": {"on_each_member's_sign": {"agree": 8, "disagree": 0}, "on_each_pair's_order": {"agree": 25, "disagree": 2, "too_close_to_tell": 1}}, "PBE0-D3(BJ) against ωB97M-V": {"on_each_member's_sign": {"agree": 8, "disagree": 0}, "on_each_pair's_order": {"agree": 25, "disagree": 0, "too_close_to_tell": 3}, "mean_difference": 0.131, "mean_absolute_difference_as_percent_of_the_mean_size": 1.2, "mean_absolute_difference_in_changes_between_members_as_percent_of_their_mean_size": 4.6}, "r²SCAN-D4 against ωB97M-V": {"on_each_member's_sign": {"agree": 8, "disagree": 0}, "on_each_pair's_order": {"agree": 25, "disagree": 1, "too_close_to_tell": 2}, "mean_difference": 0.165, "mean_absolute_difference_as_percent_of_the_mean_size": 1.5, "mean_absolute_difference_in_changes_between_members_as_percent_of_their_mean_size": 5.7}, "B2GP-PLYP-D3(BJ) against ωB97M-V": {"on_each_member's_sign": {"agree": 8, "disagree": 0}, "on_each_pair's_order": {"agree": 27, "disagree": 0, "too_close_to_tell": 1}, "mean_difference": 0.0738, "mean_absolute_difference_as_percent_of_the_mean_size": 0.7, "mean_absolute_difference_in_changes_between_members_as_percent_of_their_mean_size": 5.8}, "CCSD(T) against ωB97M-V": {"on_each_member's_sign": {"agree": 8, "disagree": 0}, "on_each_pair's_order": {"agree": 27, "disagree": 0, "too_close_to_tell": 1}, "mean_difference": 0.175, "mean_absolute_difference_as_percent_of_the_mean_size": 1.6, "mean_absolute_difference_in_changes_between_members_as_percent_of_their_mean_size": 5.7}}}, {"quantity": "the threshold at 0 K of dissociative attachment, with the electron on what remains, in eV", "methods_and_checks": ["A threshold is the least energy that an electron has to bring for the parts at rest, with no barrier or resonance calculated, and a negative one means that the step gives out energy. Single points in PySCF, in a triple-zeta basis with diffuse functions (quadruple zeta for CCSD(T)), on ωB97X-D3(BJ) structures, with a shared spin–orbit shift and, unless the value is vertical, zero-point energy. A member may never have been made. Each ion has the lowest form that any start reached. Other isomers weren't searched for, and may lie lower. Thresholds of attachment aren't checked against measurements."], "members": [{"member": "e⁻ + SiH(OH) → Si(OH)⁻ + H (X = H)", "ωB97M-V": 2.86, "PBE0-D3(BJ)": 2.47, "r²SCAN-D4": 2.42, "B2GP-PLYP-D3(BJ)": 2.71, "CCSD(T)": 2.74}, {"member": "e⁻ + SiMe(OH) → Si(OH)⁻ + CH3 (X = Me)", "ωB97M-V": 2.92, "PBE0-D3(BJ)": 2.56, "r²SCAN-D4": 2.35, "B2GP-PLYP-D3(BJ)": 2.73, "CCSD(T)": 2.74}, {"member": "e⁻ + SiF(OH) → Si(OH)⁻ + F (X = F)", "ωB97M-V": 6.28, "PBE0-D3(BJ)": 5.8, "r²SCAN-D4": 5.84, "B2GP-PLYP-D3(BJ)": 6.13, "CCSD(T)": 6.12}, {"member": "e⁻ + SiCl(OH) → Si(OH)⁻ + Cl (X = Cl)", "ωB97M-V": 4.43, "PBE0-D3(BJ)": 4.08, "r²SCAN-D4": 4.04, "B2GP-PLYP-D3(BJ)": 4.24, "CCSD(T)": 4.19}, {"member": "e⁻ + Si(NMe2)(OH) → Si(OH)⁻ + NMe2 (X = NMe2, dimethylamido)", "ωB97M-V": 3.73, "PBE0-D3(BJ)": 3.35, "r²SCAN-D4": 3.2, "B2GP-PLYP-D3(BJ)": 3.67, "CCSD(T)": 3.65}, {"member": "e⁻ + Si(OH)2 → Si(OH)⁻ + OH (X = OH, hydroxo)", "ωB97M-V": 5.1, "PBE0-D3(BJ)": 4.67, "r²SCAN-D4": 4.63, "B2GP-PLYP-D3(BJ)": 4.98, "CCSD(T)": 4.96}, {"member": "e⁻ + Si(OH)(OEt) → Si(OH)⁻ + OEt (X = OEt, ethoxo)", "note": "OEt keeps 1 imaginary mode, of up to 64i cm⁻¹, which pushing the atoms that way didn't remove.", "ωB97M-V": 4.49, "PBE0-D3(BJ)": 4.03, "r²SCAN-D4": 3.96, "B2GP-PLYP-D3(BJ)": 4.46, "CCSD(T)": 4.44}, {"member": "e⁻ + Si(OH)(OtBu) → Si(OH)⁻ + OtBu (X = OtBu, tert-butoxo)", "ωB97M-V": 4.58, "PBE0-D3(BJ)": 4.12, "r²SCAN-D4": 4.04, "B2GP-PLYP-D3(BJ)": 4.55, "CCSD(T)": 4.51}], "agreement": {"margin": 0.05, "all methods": {"on_each_member's_sign": {"agree": 8, "disagree": 0}, "on_each_pair's_order": {"agree": 25, "disagree": 2, "too_close_to_tell": 1}}, "PBE0-D3(BJ) against ωB97M-V": {"on_each_member's_sign": {"agree": 8, "disagree": 0}, "on_each_pair's_order": {"agree": 26, "disagree": 0, "too_close_to_tell": 2}, "mean_difference": -0.414, "mean_absolute_difference_as_percent_of_the_mean_size": 9.6, "mean_absolute_difference_in_changes_between_members_as_percent_of_their_mean_size": 4.5}, "r²SCAN-D4 against ωB97M-V": {"on_each_member's_sign": {"agree": 8, "disagree": 0}, "on_each_pair's_order": {"agree": 25, "disagree": 2, "too_close_to_tell": 1}, "mean_difference": -0.489, "mean_absolute_difference_as_percent_of_the_mean_size": 11.4, "mean_absolute_difference_in_changes_between_members_as_percent_of_their_mean_size": 5.6}, "B2GP-PLYP-D3(BJ) against ωB97M-V": {"on_each_member's_sign": {"agree": 8, "disagree": 0}, "on_each_pair's_order": {"agree": 27, "disagree": 0, "too_close_to_tell": 1}, "mean_difference": -0.115, "mean_absolute_difference_as_percent_of_the_mean_size": 2.7, "mean_absolute_difference_in_changes_between_members_as_percent_of_their_mean_size": 5.9}, "CCSD(T) against ωB97M-V": {"on_each_member's_sign": {"agree": 8, "disagree": 0}, "on_each_pair's_order": {"agree": 27, "disagree": 0, "too_close_to_tell": 1}, "mean_difference": -0.13, "mean_absolute_difference_as_percent_of_the_mean_size": 3.0, "mean_absolute_difference_in_changes_between_members_as_percent_of_their_mean_size": 5.7}}}]}